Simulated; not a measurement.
{"formula": "Li6TlIrO6", "space_group": "R-3m", "property": "Bader charges", "method": {"name": "r²SCAN, with Bader's analysis of the density", "program": "our DFT code", "known_error": "In our tests on over 100 crystals, our DFT code's and VASP's mean charges of an element differed by 0.01 e in the median, and by about 0.3 e at most, in perchlorates, where our DFT code's match a calculation with all the electrons."}, "notes": ["Sites are numbered by element in the order of the structure's list, and are given only where an element's atoms differ by 0.05 e or more.", "A range is over the atoms of one site, which the magnetic order or its distortion makes unlike.", "A Bader charge is not an oxidation state: in a salt it's usually smaller, and in an alloy it also counts how the atoms share the space.", "Our own script averages the atoms' charges, and gives any maximum of the density on a bond between two like atoms of a non-metal or metalloid to those atoms.", "The values leave out spin–orbit coupling.", "The remaining notes are on the crystal's structure and ground state.", "The magnetic orders were compared without spin–orbit coupling, which is strong on Ir, and can change which is lowest.", "r²SCAN can choose the wrong magnetic order, or give one to a crystal that really has none."], "caution": "The crystal's structure or ground state is in some doubt; see the notes after the results.", "structure": {"cell": {"a": 8.204, "c": 7.175}, "sites": [["Li", "18f", 0.3403, 0, 0], ["Tl", "3b", 0, 0, 0.5], ["Ir", "3a", 0, 0, 0], ["O", "18h", 0.1167, 0.8833, 0.1556]], "relaxed_in": "r²SCAN", "starting_structure": "a calculated one, made by putting other elements into a structure from the Materials Project or the Crystallography Open Database and relaxing it with the learned potential PET-OMat"}, "values": {"mean_charges_e": {"Li": 0.88, "Tl": 0.63, "Ir": 1.99, "O": -1.32}, "charges_of_unlike_sites_e": {"O": {"from": -1.34, "to": -1.28}}, "mean_basin_volumes_Å3": {"Li": 2.8, "Tl": 24.2, "Ir": 11.6, "O": 14.4}}, "ground_state": {"method": "r²SCAN", "program": "our DFT code", "energy_above_hull_meV_per_atom": 32, "magnetic_order": "antiferromagnetic"}, "notes_on_the_results": {"notes": ["The remaining notes are on the crystal's structure and ground state.", "A distortion to a lower symmetry strains the crystal by up to 1.0% and shifts atoms by up to 0.03 Å, which is averaged out in the structure that is given.", "Without a U, the gap in r²SCAN of a compound with moments on an open d shell can be several times too narrow."]}, "run_times": {"this_property": ["Our DFT code, r²SCAN single point with Bader charges (28 atoms, 168 k-points, spin-polarised): 64 s on 16 vCPUs (Intel Xeon)."]}}